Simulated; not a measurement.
{"formula": "Rh2CrAl", "space_group": "Fm-3m", "property": "altermagnetism and spin splitting", "method": {"name": "r²SCAN", "program": "dft", "known_error": "Its classing of a given order agreed with a second analysis for all 137 antiferromagnets in our tests, so it is as sure as the calculated order and structure."}, "notes": ["In the calculated order, spins are opposed in half of the Cr–Cr pairs at 4.25 Å and in all at 6.01 Å. The real crystal's pattern can be another.", "The remaining notes are on the crystal's structure and ground state.", "r²SCAN puts the magnetic metals Cr, Fe and Co too low in energy beside many of their compounds, so one that has been made can seem unstable, most of all where that element is among its competing phases.", "r²SCAN can give a metal moments that are too large, or that the real one lacks, and can choose the wrong order."], "caution": "The crystal's structure or ground state is in some doubt; see the notes after the results.", "values": {"is_altermagnet": false, "largest_spin_moment_within_a_sphere_μB": 2.91}, "structure": {"cell": {"a": 6.007}, "sites": [["Rh", "8c", 0.25, 0.25, 0.25], ["Cr", "4a", 0, 0, 0], ["Al", "4b", 0.5, 0.5, 0.5]], "relaxed_in": "r²SCAN", "starting_structure": "a calculated one from the Alexandria database"}, "ground_state": {"method": "r²SCAN", "program": "dft", "energy_above_hull_meV_per_atom": 17, "magnetic_order": "antiferromagnetic"}, "notes_on_the_results": {"notes": ["It isn't an altermagnet, since a translation takes one spin's atoms to the other's, which makes the two spins' bands the same at every k-point. None of the orders that were searched is one.", "The remaining notes are on the crystal's structure and ground state.", "The crystal's relaxation began in space group I4/mmm with 4 atoms in the primitive cell, and ended within 0.03 Å of the higher symmetry of space group Fm-3m.", "In its magnetic order, a distortion strains the crystal by up to 0.2%, which is averaged out in the structure that is given."]}}